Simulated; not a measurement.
{"formula": "Mg2CdTe3", "space_group": "Cc", "property": "point defect", "of": {"defect": "Cd on Mg's site", "site": ["Mg", "4a", 0, 0.0831, 0]}, "method": {"name": "r²SCAN+rVV10 supercell at one k-point, searched from several starting structures in PBEsol, corrected for its size, and set against HSE06's band edges", "program": "VASP 6.6.1, with our DFT code for the band edges and the permittivity, and pydefect 0.10.1 for the correction", "known_error": "This sort of defect wasn't checked systematically, but donors' levels deeper than 0.1 eV were 0.4 eV from measured ones on average, and anion vacancies' 0.6 eV; formation energies were 0.5 eV off for Schottky and Frenkel pairs, nearly all in halides, and a like calculation of neutral oxygen vacancies was 0.8 eV off."}, "notes": ["Charges from +2 to −2 were calculated, in a supercell of 48 atoms whose images lie 12.1 Å apart. There, at one mean-value k-point, away from Γ, VASP relaxed 14 defect structures with PBEsol, and then, with r²SCAN+rVV10, the best at each charge that the defect held. A relaxation stops, often at its first step in the second functional, once it is predicted to gain under 4 meV more in the first or 8 meV in the second, and that gain is counted. One that runs out of steps may have up to 50 meV left. The size correction (after Kumagai and Oba) uses a static permittivity of 8.1 to 8.2 by axis. Of two sites it is on the one that is lowest at a charge of 0, by 0.00 eV in PBEsol. Its other charges were started only there, and on another site its levels may differ.", "An electron that might trap itself beside it wasn't sought. Only the nearest neighbours are listed, so longer bonds may be left out. HSE06 often makes so wide a gap too narrow, by a few tenths of an eV or, in the widest, by over 2 eV, so levels may lie further from one edge or both than is given, and one just inside the true gap may be missed. The edges' error also passes into the formation energies of charged states, and of those with a shallow or localised carrier.", "The remaining notes are on the crystal's structure and ground state.", "The gap in r²SCAN+rVV10 is typically 20 to 30% too narrow, by our tests.", "With spin–orbit coupling a gap in r²SCAN+rVV10 is usually too narrow, so it needn't be nearer the real one than the gap without."], "values": {"host_band_gap_eV": 2.71, "stable_charges": [0], "transition_levels": [], "formation_energy_with_fermi_level_at_valence_band_top_eV": {"+2": 0.51, "0": -0.01}, "formation_energy_with_fermi_level_in_mid_gap_eV": -0.01, "growth_for_these_energies": {"favours_the_defect": "most", "chemical_potentials_from_elements_at_0_K_eV": {"Cd": -0.94, "Mg": -1.97}, "in_equilibrium_with": ["solid CdTe from the Materials Project"]}}, "structure": {"cell": {"a": 7.914, "b": 13.713, "c": 7.921, "beta": 109.45}, "sites": [["Mg", "4a", 0, 0.0831, 0], ["Mg", "4a", 0.0017, 0.2495, 0.5001], ["Cd", "4a", 0.0016, 0.4161, 1.0007], ["Te", "4a", 0.3733, 0.0853, 0.122], ["Te", "4a", 0.3748, 0.2524, 0.6272], ["Te", "4a", 0.3806, 0.4166, 0.1272]], "relaxed_in": "r²SCAN+rVV10", "starting_structure": "a calculated one from the Alexandria database"}, "ground_state": {"method": "r²SCAN+rVV10", "program": "our DFT code", "energy_above_hull_meV_per_atom": 2, "magnetic_order": "none"}, "notes_on_the_results": {"notes": ["Aligned by the mean electrostatic potential, HSE06's valence-band top lies 0.26 eV below r²SCAN+rVV10's, and its conduction-band bottom 0.06 eV above r²SCAN+rVV10's, whose gap is 2.39 eV with the supercell's settings. These values leave out spin–orbit coupling, which narrows the ground state's gap by 0.26 eV. Unless it is said below, a deep level stays put while those edges move, so its depth changes by that edge's shift.", "The defect is neutral at every Fermi level, with no level in the gap. No positive state was found to be stable in the gap (though the crossing (+2/0) lies only 0.26 eV inside the valence band).", "At a charge of 0, it has 4 Te at 2.81 Å, where Mg had 4 Te at 2.78 Å.", "At a charge of +2 it or the atoms near it can rearrange, but the best such structure that was found misses being stable by 0.51 eV where it comes nearest: it has 4 Te at 2.71 to 2.99 Å, where Mg had 4 Te at 2.78 Å, and lies 0.8 Å off the site, and 2 Te atoms have moved 0.8 to 0.9 Å off their sites.", "These energies put the crystal 2 meV per atom above its competing phases of other formulas, which is within the functional's error, so it is taken as level with them, which narrows the chemical potentials' range or fixes them.", "When neutral it costs about nothing, so it mixes freely with the host."]}, "run_times": {"this_property": ["Our DFT code, r²SCAN single point, 2 runs (12 atoms): 36 s (3×3×3 k-mesh) and 56 s (96 k-points) on 4 vCPUs (Intel Xeon Platinum 8488C).", "Our DFT code, r²SCAN single point with band energies, 3 runs (12 atoms): from 12 s (3×3×3 k-mesh, bands at 5 k-points) to 37 s (3×3×3 k-mesh, bands at 80 k-points) on 4 vCPUs (AMD EPYC), summing to 81 s.", "Our DFT code, HSE06 single point with band energies (12 atoms, 3×3×3 k-mesh, bands at 1 k-point): 86 s on 16 vCPUs (AMD EPYC).", "Our DFT code, r²SCAN DFPT Γ-point phonons, permittivity and Born charges with their ground state (12 atoms, 36 k-points, further k-points of its own for the field's response): 77 s on 16 vCPUs (AMD EPYC).", "pydefect, finite-size charge corrections, 14 runs: 2 to 3 s each on 4 vCPUs (AMD EPYC), summing to 35 s.", "Its runs, timed or not, include those on the perfect crystal, and any on an element, but not those behind its hull of competing phases."]}}